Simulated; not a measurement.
{"formula": "Zr4MoIn3", "space_group": "P4/mmm", "property": "relaxed structure and formation energy", "method": {"name": "r²SCAN", "program": "dft", "known_error": "On alloys and other crystals with few anions or none in our tests, it missed measured formation enthalpies by 0.05 eV per atom and volumes by 1.5% on average. Its competing phases and elements may have used any of our builds. Put on one zero, their energies agreed within 0.13 meV per atom in nine of ten, but about one magnetic run in fifty ended in another state."}, "notes": ["A learned potential took the relaxation's first steps, and DFT finished it. No distortion of lower symmetry was looked for, except any that an order of spins or orbitals brings, so the crystal may be unstable against one.", "The hull is built from a list of measured and predicted phases of these elements, in the same method. Most of those were relaxed by a learned potential and then loosely by DFT, which in a few left the potential's cell as it was.", "In our tests the cohesive energies of 22 transition metals missed by 0.4 eV per atom on average, and a compound carries its elements' errors in proportion.", "The states at the Fermi level are averaged over about 0.1 eV.", "A label such as Zr1 counts that element's sites, in the structure's order.", "The formation energy is relative to ω-Zr (lower in r²SCAN than its usual form), bcc Mo and tetragonal In.", "Our list of phases has no other structure of this formula, so none was compared."], "structure": {"cell": {"a": 3.378, "c": 15.021}, "sites": [["Zr", "2g", 0, 0, 0.1021], ["Zr", "2g", 0, 0, 0.3649], ["Mo", "1c", 0.5, 0.5, 0], ["In", "1d", 0.5, 0.5, 0.5], ["In", "2h", 0.5, 0.5, 0.2343]], "relaxed_in": "r²SCAN", "before_relaxation": {"source": "a calculated one from the Alexandria database", "space_group": "P4/mmm", "cell": {"a": 3.372, "c": 15.215}, "sites": [["Zr", "2g", 0, 0, 0.1019], ["Zr", "2g", 0, 0, 0.3659], ["Mo", "1c", 0.5, 0.5, 0], ["In", "1d", 0.5, 0.5, 0.5], ["In", "2h", 0.5, 0.5, 0.2351]]}}, "values": {"formation_energy_eV_per_atom": -0.316, "energy_above_hull_meV_per_atom": 47, "cohesive_energy_eV_per_atom": 4.76, "band_gap_eV": 0.0, "states_at_fermi_level_per_eV_per_atom": 0.72, "unenhanced_sommerfeld_coefficient_mJ_per_K2_per_mol_of_atoms": 1.69, "density_g_per_cm3": 7.8, "volume_Å3_per_atom": 21.43, "magnetic_order": "none", "dimensions_of_bonding": 3, "is_polar": false, "nearest_neighbours_Å": {"Zr–Mo": 2.84, "Zr–In": 3.09}, "neighbours": {"Zr1": "4 Mo at 2.84 Å, 5 Zr (1 at 3.07 and 4 at 3.38 Å) and 4 In at 3.11 Å", "Zr2": "8 In (4 at 3.09 and 4 at 3.13 Å) and 4 Zr at 3.38 Å [cuboctahedron]", "Mo": "8 Zr at 2.84 Å and 4 Mo at 3.38 Å", "In1": "8 Zr at 3.13 Å and 4 In at 3.38 Å [cuboctahedron]", "In2": "8 Zr (4 at 3.09 and 4 at 3.11 Å) and 4 In at 3.38 Å"}, "shortest_distances_of_other_pairs_Å": {"Mo–In": 3.52}, "lowest_mixture_of_other_formulas": [{"formula": "ZrIn", "space_group": "P4/mmm", "share_of_atoms": 0.562, "formation_energy_eV_per_atom": -0.434, "structure_is_from": "the Materials Project"}, {"formula": "Zr5In3", "space_group": "I4/mcm", "share_of_atoms": 0.25, "formation_energy_eV_per_atom": -0.375, "structure_is_by_analogy": true}, {"formula": "ZrMo2", "space_group": "Fd-3m", "share_of_atoms": 0.188, "formation_energy_eV_per_atom": -0.13, "structure_is_from": "the Materials Project"}], "energy_above_that_mixture_meV_per_atom": 47}, "notes_on_the_results": {"notes": ["No lower state came from starting with parallel or opposed spins."]}, "run_times": {"relaxation_and_ground_state": ["The learned potential PET-MAD, first guess at the structure, which DFT may not use (8 atoms): 16 s on 4 vCPUs (AMD EPYC).", "r²SCAN single point, 10 runs: from 8 s (8 atoms, 256 k-points, light settings) to 37 s (16 atoms, 128 k-points, spin-polarised, light settings) on 4 vCPUs (AMD EPYC), summing to 3.5 min.", "r²SCAN single point (16 atoms, 128 k-points, spin-polarised, light settings): 14 s on 16 vCPUs (AMD EPYC).", "r²SCAN relaxation (8 atoms, 256 k-points, 6 steps): 21 s on 4 vCPUs (AMD EPYC).", "r²SCAN single point with band energies (8 atoms, 256 k-points, bands at 141 k-points): 20 s on 4 vCPUs (AMD EPYC).", "Together these used 22 vCPU-minutes."]}}